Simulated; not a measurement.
{"formula": "CsAuF6", "space_group": "R-3", "property": "Bader charges", "method": {"name": "r²SCAN, with Bader's analysis of the density", "program": "our DFT code", "known_error": "In our tests on over 100 crystals, our DFT code's and VASP's mean charges of an element differed by 0.01 e in the median, and by about 0.3 e at most, in perchlorates, where our DFT code's match a calculation with all the electrons."}, "notes": ["A Bader charge is not an oxidation state: in a salt it's usually smaller, and in an alloy it also counts how the atoms share the space.", "Our own script averages the atoms' charges, and gives any maximum of the density on a bond between two like atoms of a non-metal or metalloid to those atoms.", "The values leave out spin–orbit coupling.", "The remaining notes are on the crystal's structure and ground state.", "In our tests on compounds of Rh, Ir, Pd, Pt or Au with oxygen or a halogen, the gap in r²SCAN was typically 30 to 50% narrower than HSE06's, which may itself be too wide.", "With spin–orbit coupling a gap in r²SCAN is usually too narrow, so it needn't be nearer the real one than the gap without."], "structure": {"cell": {"a": 7.864, "c": 7.968}, "sites": [["Cs", "3a", 0, 0, 0], ["Au", "3b", 0, 0, 0.5], ["F", "18f", 0.0496, 0.2165, 0.6411]], "relaxed_in": "r²SCAN", "starting_structure": "a calculated one from the Materials Cloud three-dimensional crystals database, as copied in the data set Massive Atomic Diversity"}, "values": {"mean_charges_e": {"Cs": 0.97, "Au": 2.21, "F": -0.53}, "mean_basin_volumes_Å3": {"Cs": 35.0, "Au": 11.3, "F": 16.0}}, "ground_state": {"method": "r²SCAN", "program": "our DFT code", "energy_above_hull_meV_per_atom": 0, "magnetic_order": "none"}, "run_times": {"this_property": ["Our DFT code, r²SCAN single point with Bader charges (8 atoms, 275 k-points): 10 s on 4 vCPUs (AMD EPYC)."]}}